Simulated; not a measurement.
{"formula": "La4Ga2P", "space_group": "C2/m", "property": "plasma frequency and Fermi velocity", "method": {"name": "r²SCAN", "program": "The DFT code and BoltzTraP2 26.3.1", "known_error": "In our tests on 28 metals, its plasma frequencies missed the measured ones by 13% in the median and were mostly too high, most of all in the magnets Fe and FeSn, at 1.7 and 2.6 times the measured."}, "notes": ["BoltzTraP2 interpolated the bands from 700 irreducible k-points. The sums over the Fermi surface are at 300 K, without spin–orbit coupling. The plasma frequency is Drude's, unscreened. All electrons are taken to have one mean free path λ, which isn't calculated. Correlations that make electrons heavier are left out.", "These are the figures of the magnetic order that is given, and can change much with that order.", "The remaining notes are on the crystal's structure and ground state.", "r²SCAN can give a metal moments that are too large, or that the real one lacks, and can choose the wrong order."], "caution": "The crystal's structure or ground state is in some doubt; see the notes after the results.", "values": {"plasma_frequency_eV": 2.1, "rms_fermi_velocity_1e5_m_per_s": 2.55, "resistivity_times_mean_free_path_1e-16_ohm_m2": 31.3, "lowest_plasma_frequency_eV": 1.79, "highest_plasma_frequency_eV": 2.34, "resistivity_times_mean_free_path_along_best_axis_1e-16_ohm_m2": 26.5, "resistivity_times_mean_free_path_along_worst_axis_1e-16_ohm_m2": 41.4, "spin_polarisation_of_current_percent": 19}, "structure": {"cell": {"a": 12.905, "b": 4.417, "c": 9.049, "beta": 124.99}, "sites": [["La", "4i", 0.0888, 0, 0.3784], ["La", "4i", 0.3232, 0, 0.9146], ["Ga", "4i", 0.389, 0, 0.3418], ["P", "2a", 0, 0, 0]], "relaxed_in": "r²SCAN", "starting_structure": "a calculated one from the Alexandria database"}, "ground_state": {"method": "r²SCAN", "program": "dft", "energy_above_hull_meV_per_atom": 71, "magnetic_order": "ferromagnetic", "kind_of_order_is_decided_in_this_method": false}, "notes_on_the_results": {"notes": ["The plasma frequency is 2.34 eV at 7° from the normal to the ab plane, 2.13 along b and 1.79 at 7° from a, with a root mean square of 2.10.", "The resistivity times λ is 26.5 × 10⁻¹⁶ Ω m² at 5° from the normal to the ab plane, 29.5 along b and 41.4 at 5° from a, with a harmonic mean of 31.3.", "The mean plasma frequency is 1.62 eV for the majority spin and 1.33 eV for the minority spin, which add in squares. In these sums the two spins have 0.52 and 0.26 states per eV and atom, with root-mean-square velocities of 2.42 and 2.79 × 10⁵ m/s. With one relaxation time, the current's spin polarisation is 19%, in favour of the majority spin.", "The remaining notes are on the crystal's structure and ground state.", "The magnetic order is undecided, since a rougher run with opposed spins, which are slight within the atomic spheres, ended near or below parallel spins and wasn't followed up."]}, "run_times": {"this_property": ["r²SCAN single point with band energies, 5 runs (7 atoms, 450 k-points, spin-polarised): from 26 s (bands at 104 k-points) to 67 s (bands at 320 k-points) on 16 vCPUs (AMD EPYC), summing to 3.7 min.", "BoltzTraP2, band interpolation and Boltzmann transport, 3 runs (7 atoms): from 4 s (11 bands, 104 irreducible k-points) to 5 s (12 bands, 700 irreducible k-points) on 4 vCPUs, summing to 13 s.", "Together these used 60 vCPU-minutes."]}}